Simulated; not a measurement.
{"step": "Ir(CH2CHCHCH2)(Cp)* → Ir(Cp)* + CH2CHCHCH2*", "covered_by": "O*, 12 in the cell, or 7.4 a nm²", "abbreviations": {"Cp": "cyclopentadienyl, C5H5"}, "face": "Ir(111)", "about": "Part of a network of reactions for the thermal atomic layer deposition of Ir on itself. The slab was cut from the crystal at rev-vdW-DF2's lattice (a = 3.859 Å), and is 11.1 Å thick, with its lowest 67% of atoms held. In rev-vdW-DF2's tests of this slab with Cl, CO and an adatom, a finer k-mesh than the energies' moved an energy of adsorption by up to 0.02 eV (1.0%), a wider cell (where the site was the same) by 0.05 eV (2.3%), and more held layers by 0.06 eV (2.9%), where the percentages are of those energies' mean size.", "method": "Plane-wave PAW DFT in our DFT code. rev-vdW-DF2 made the structures and vibrations, from starts that learned potentials proposed, and r²SCAN+rVV10, optB88-vdW and RPBE are single points on those structures. optB88-vdW is close kin to rev-vdW-DF2, so their agreement shows little. RPBE has no dispersion, so it binds large fragments too weakly, to the slab and to each other. A star marks what is adsorbed. Energies are electronic, with no zero-point energy unless they say so. PET-MAD ran with D3 dispersion. The slab is Ir150, with its lowest 100 atoms held, in a cell of 1.61 nm² by 32.5 Å, with a dipole correction. Its k-mesh is 2×2 shifted for structures and 3×3 shifted for energies, which are extrapolated from a Gaussian smearing of 0.2 eV. Each energy had a search for lower electronic states. rev-vdW-DF2's also tested for a magnet, and the other methods have spin only where it found one. In a bond or a structure the slab's atoms are marked (s) and the layer's (l), and z is from the slab's highest atom under the layer alone. Atoms count as bonded within 1.22 times the sum of their covalent radii plus 0.1 Å, and hollows of different stacking aren't told apart. Wavenumbers are with the slab held still, so by the reduced mass the stretch of a bond to one of its atoms is too low, by up to about half where that atom is much the lighter. The layer is held still too, so the stretch of a heavy atom's bond to one of its light atoms can be several times too low. The layer's copies are spectators, and whatever the equation names is added to them. Every structure has that same count, which stay whole on the slab but are arranged anew, and its energy is taken against the layer alone, as its own search arranged it, which needn't be the lowest way. What is added can squeeze the spectators into the rest of a small cell, which can cost more than on a wide face at this coverage. Only a metal atom that is added, bare or in a complex, may bond to spectators, and not if one of its ligands is their like. Any other bond to one counts as another species, and so as another step. Whether such a layer would form, or last at a process's temperature, isn't tested here. Each reactant and product is at its lowest found, in a cell of its own with the whole layer. But Ir(CH2CHCHCH2)(Cp)* was sought by landing the free molecule, so a lower form may lie behind a barrier. A path may pass through such a form, and the values still count from the given one.", "the_layer_alone_in_rev-vdW-DF2": {"copies_by_their_bonds": {"O to 3 Ir": 12}}, "search": "The learned potential PET-MAD began 32 scans, tried tops in 32 further arrangements of the spectators, and refined the lowest. DFT tried 2 of its lowest paths, and a lower one may exist. Moves between sites, of the spectators too, are taken to be faster than the step.", "known_errors": ["Against 15 barriers of small molecules on Ru, Rh, Ir and NiAl, derived from measurements (three are those of functionals that match molecular beams, one of them RPBE), the mean absolute error was 0.41 eV (46% of the mean size) in rev-vdW-DF2, 0.50 (55%) in r²SCAN+rVV10, 0.35 (39%) in optB88-vdW and 0.16 (18%) in RPBE. On average rev-vdW-DF2 put the 7 from the gas 0.56 eV (77%) too low, the 5 splittings on the surface 0.29 eV (31%) too low and the 3 recombinations 0.28 eV (22%) too high. In rev-vdW-DF2, 29 differences between them of over 0.2 eV (0.87 on average) were 58% off, and 86% had the right sign. So rev-vdW-DF2 missed our pass mark (0.2 eV and 25%, with differences under 50% off and 85% right in sign). RPBE met it. Trends between faces are barely tested. No measured case had a halogen, a precursor or a large ligand, or was on Mo or a silicide.", "In all 26 whole reactions that were checked against tabulated enthalpies (of metal halides, carbonyls and RuO₄), all four methods put the way from the gaseous precursor to the film too far uphill, by a mean 1.6 to 1.9 eV a molecule (47% to 57% of the mean size). Their spread doesn't show this error, and how it's shared among the steps is unknown.", "That check is of clean faces. Among spectators only two values were checked, water's binding among O on Ru and CO's barrier to burning among O on Rh (with 0.44 of a layer, against the measured 0.5), and the mean absolute error was 0.18 eV (20% of the mean size) in rev-vdW-DF2, 0.33 (37%) in r²SCAN+rVV10, 0.18 (21%) in optB88-vdW and 0.27 (30%) in RPBE. These are too few for a pass.", "A lower arrangement may exist. A fragment that is no step's reactant has seldom had such a start.", "Of 161 random states and tops on covered faces, a search twice as long from another seed found one lower by over 0.1 eV for 29 (18%), by 1.12 eV at most, and only a higher one for 25. It found one for 1 of the 2 that had none.", "In 14 random cases with no spin in the narrower cells, VASP's r²SCAN+rVV10 gave the saddles' heights over their two ends within 0.008 eV of this program's on average (1.0% of their mean size), and 0.04 eV at worst."], "outcome": "The top is a saddle that was converged on DFT's forces, with a negative curvature along its mode. DFT relaxations from its two sides gave the structures before and after it. Those could stop at 0.05 eV/Å, so either may be a shelf and no true minimum. It's the highest point of a path of several stages, not all of which DFT followed. The reactants are still whole on both sides of this saddle, so it only changes how they're bound. ", "top_above_the_reactants_eV": {"covered": {"rev-vdW-DF2": 0.91, "r²SCAN+rVV10": 1.04, "optB88-vdW": 0.73, "RPBE": 0.99, "range": "0.31 eV, 34% of their mean size (0.31 eV without RPBE)"}}, "top_above_the_free_molecule_eV": {"covered": {"rev-vdW-DF2": -0.23, "r²SCAN+rVV10": -0.44, "optB88-vdW": -0.5, "RPBE": 1.39, "range": "1.89 eV, 295% of their mean size (0.27 eV without RPBE)", "signs": "differ, but only by RPBE's"}}, "rates": {"about": "By transition-state theory, at kT/h over the highest in free energy of the top and the two sides, with no tunnelling, diffusion or count of equivalent paths. Where two fragments meet, a constant is per site, and is to be multiplied by both coverages. The adsorbate's atoms vibrate harmonically on a rigid slab, with imaginary modes and those under 50 cm⁻¹ raised to that, which understates the entropy of what is loosely bound. They leave out the layer's own vibrations and the entropy of its arrangements. The products apart have no energy here, so no rise to them is counted.", "°C": [200, 300, 400], "forward": {"rev-vdW-DF2_zero_point_change_to_the_top_eV": 0.03, "rev-vdW-DF2_prefactor_over_the_top_at_300_°C_per_s": "1.9e+13", "log10_rate_constant_per_s": {"rev-vdW-DF2": [3.2, 5.0, 6.3], "r²SCAN+rVV10": [1.8, 3.9, 5.3], "optB88-vdW": [5.1, 6.6, 7.7], "RPBE": [2.3, 4.3, 5.7], "range": [3.3, 2.7, 2.4], "range_without_RPBE": [3.3, 2.7, 2.4]}}, "from_the_gas": {"about": "Of an ideal gas that is trapped at every collision, and then either leaves or takes this step, on 15 sites a nm². It assumes a free way to where the path begins, which may be a ready hole in the layer, so the real chance may be orders of magnitude lower.", "collisions_per_site_and_s_at_10_Pa": [4600.0, 4200.0, 3800.0], "log10_chance_per_collision_if_the_way_in_is_free": {"rev-vdW-DF2": [-3.3, -3.4, -3.5], "r²SCAN+rVV10": [-1.0, -1.5, -1.9], "optB88-vdW": [-0.5, -1.0, -1.4], "RPBE": [-20.5, -17.6, -15.6], "range": [20.0, 16.6, 14.2], "range_without_RPBE": [2.8, 2.4, 2.1]}}}, "in_rev-vdW-DF2": {"apart": {"Ir(CH2CHCHCH2)(Cp)*": "C to 1 Ir"}, "along_the_path": {"before": {"eV_against_the_top_on_the_structures_mesh": -0.69, "parting_Ir1–C5_Å": 2.15, "bonded": "it lies clear of the slab"}, "top": {"eV_against_the_top_on_the_structures_mesh": 0.0, "parting_Ir1–C5_Å": 2.17, "bonded": "no bond to the slab; Ir to a spectator's O"}, "after": {"eV_against_the_top_on_the_structures_mesh": -0.63, "parting_Ir1–C5_Å": 2.21, "bonded": "it lies clear of the slab; Ir to a spectator's O"}}, "at_the_top": {"bonds_to_the_slab_Å": "none, and the nearest contact is 2.62 Å", "own_bonds_Å": {"Ir1–C2": 2.23, "Ir1–C5": 2.17, "C2–C5": 1.4, "Ir1–C7": 2.41, "C5–C7": 1.46, "C7–C9": 1.36, "Ir1–C12": 2.2, "Ir1–C14": 2.16, "C12–C14": 1.45, "Ir1–C16": 2.2, "C14–C16": 1.44, "Ir1–C18": 2.21, "C16–C18": 1.42, "Ir1–C20": 2.23, "C12–C20": 1.42, "C18–C20": 1.45}, "bader_charge_e": 1.26, "bader_charges_e": {"Ir1": 0.81, "C2": -0.07, "C5": -0.09, "C7": -0.05, "C9": -0.05, "C12": -0.07, "C14": -0.08, "C16": -0.05, "C18": -0.08, "C20": -0.08}, "work_function_eV": {"the_layer_alone": 6.26, "with_it": 3.78}, "wavenumbers_cm-1": "148i 41 43 55 70 79 113 131 139 187 246 298 312 319 356 392 448 536 537 586 663 798 804 810 830 849 865 891 914 919 925 947 970 979 998 1011 1034 1041 1044 1073 1098 1215 1234 1293 1326 1332 1381 1383 1406 1417 1497 1558 3022 3053 3061 3076 3087 3116 3135 3144 3146 3155 3162", "to_the_nearest_spectators_Å": ["Ir1–O(l) 2.06", "H8–O(l) 2.07", "H6–O(l) 2.23"], "structure_Å": "Ir1 0.00 0.00 3.52; C2 1.66 1.33 4.22; H3 1.53 1.40 5.30; H4 2.65 1.04 3.86; C5 0.81 2.00 3.33; H6 1.16 2.23 2.33; C7 -0.57 2.34 3.64; H8 -1.17 2.71 2.81; C9 -1.20 2.09 4.83; H10 -0.66 1.81 5.74; H11 -2.27 2.24 4.92; C12 0.85 -1.36 5.03; H13 1.69 -1.09 5.67; C14 0.94 -1.94 3.70; H15 1.85 -2.21 3.16; C16 -0.41 -2.15 3.25; H17 -0.68 -2.55 2.28; C18 -1.31 -1.64 4.22; H19 -2.39 -1.61 4.12; C20 -0.53 -1.16 5.35; H21 -0.92 -0.72 6.26; O(l) -0.63 0.46 1.62; O(l) -2.51 3.00 1.25; O(l) 2.93 3.07 1.25"}}, "notes": ["The clean face's top is no saddle.", "The two faces' tops are bound in unlike ways, so their difference includes a change of path.", "In RPBE the reactant lies above the free molecule at this structure, so barriers and rates from that state mean little there."], "run_times": ["a search for a fragment's layers with the learned potential PET-MAD (179 atoms): 2,130 s on 16 vCPUs (AMD EPYC).", "anneals by molecular dynamics, and relaxations with a learned potential, and not DFT (162 atoms): 146 s on one shared H100.", "relaxations with a learned potential, and not DFT (162 atoms): 1 s on one shared H100.", "rev-vdW-DF2 relaxation of a slab in our DFT code, 4 runs (162 atoms): 179 to 242 s each on 16 vCPUs (AMD EPYC).", "a run of our DFT code that needed more memory, 3 runs (162 to 183 atoms): 199 to 269 s each on 16 vCPUs (AMD EPYC).", "rev-vdW-DF2 single point on a slab in our DFT code, with a search for lower electronic states, 2 runs (162 atoms): 723 to 805 s each on 32 vCPUs (AMD EPYC, Intel Xeon).", "a search for a fragment's poses with the learned potential PET-MAD (171 atoms): 1,483 s on 16 vCPUs (Intel Xeon).", "a search for a step's saddles with the learned potential PET-MAD, 2 runs (171 to 183 atoms): 4,479 to 4,592 s each on 16 vCPUs (AMD EPYC, Intel Xeon).", "a search for a fragment's poses among spectators with the learned potential PET-MAD (183 atoms): 554 s on 16 vCPUs (Intel Xeon).", "rev-vdW-DF2 search for a saddle and its ends in our DFT code, with the learned potential PET-MAD choosing the steps (183 atoms): 30,875 s on 16 vCPUs (Intel Xeon).", "r²SCAN+rVV10 single point on a slab in our DFT code, with a search for lower electronic states, 2 runs (162 to 183 atoms): 968 to 1,717 s each on 16 vCPUs (AMD EPYC, Intel Xeon).", "optB88-vdW single point on a slab in our DFT code, with a search for lower electronic states, 2 runs (162 to 183 atoms): 267 to 412 s each on 16 vCPUs (AMD EPYC, Intel Xeon).", "RPBE single point on a slab in our DFT code, with a search for lower electronic states, 2 runs (162 to 183 atoms): 201 to 264 s each on 16 vCPUs (AMD EPYC, Intel Xeon).", "rev-vdW-DF2 single point on a slab in our DFT code, with a search for lower electronic states (162 atoms): 91 s on 16 vCPUs (AMD EPYC).", "a run of our DFT code that needed more memory (183 atoms): 1,077 s on 32 vCPUs (Intel Xeon).", "rev-vdW-DF2 single point on a slab in our DFT code, with a search for lower electronic states (183 atoms): 893 s on 60 vCPUs (AMD EPYC).", "rev-vdW-DF2 force constants of an adsorbate by finite differences in our DFT code, 4 runs (183 atoms): 2,552 to 6,209 s each on 16 vCPUs (Intel Xeon)."]}